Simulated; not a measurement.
{"formula": "CaCTeO5", "space_group": "Pbca", "property": "refractive index and optical absorption", "method": {"name": "r²SCAN by independent particles, moved to HSE06's gap, without excitons, local fields, phonons or spin–orbit coupling", "program": "dft", "known_error": "In our tests on 54 crystals with direct gaps over 1.2 eV, it missed the refractive index measured below the gap by 3% on average, while Abbe numbers were about a quarter too high, and absorption near the edge was often only half the measured."}, "notes": ["If p, d or f levels of Te form a band edge, spin–orbit coupling mixes them, which can brighten a weak or forbidden transition, though not one that parity forbids, and can shrink the spread between polarisations.", "The remaining notes are on the crystal's structure and ground state.", "The gap in r²SCAN is typically 20 to 30% too narrow, by our tests."], "structure": {"cell": {"a": 6.94, "b": 11.176, "c": 10.588}, "sites": [["Ca", "8c", 0.0189, 0.1721, 0.01], ["C", "8c", 0.2353, 0.2385, 0.2439], ["Te", "8c", 0.0922, 0.5154, 0.8665], ["O", "8c", 0.0213, 0.6086, 0.0263], ["O", "8c", 0.1426, 0.1391, 0.2252], ["O", "8c", 0.1572, 0.5031, 0.4194], ["O", "8c", 0.2199, 0.7301, 0.8574], ["O", "8c", 0.2272, 0.6961, 0.6492]], "relaxed_in": "r²SCAN", "starting_structure": "a measured one from the Crystallography Open Database"}, "values": {"refractive_index_at_long_wavelengths": 1.87, "electronic_permittivity": 3.49, "refractive_index_at_589_nm": 1.9, "refractive_index_at_589_nm_by_polarisation": {"along a": 1.85, "along b": 1.95, "along c": 1.91}, "birefringence_at_long_wavelengths": 0.09, "birefringence_at_589_nm": 0.098, "abbe_number": 37, "onset_of_direct_absorption_at_1_per_μm_eV": 5.54, "onset_above_band_gap_eV": 0.06, "onset_of_direct_absorption_at_10_per_μm_eV": 5.85, "direct_absorption_at_589_nm_per_μm": 0, "efficiency_of_an_ideal_solar_cell_0.5_μm_thick_by_direct_absorption_percent": 0.0}, "measured": ["Measured: refractive index 1.79 (mroseite, at 589 nm, least principal value).", "Measured: refractive index 1.89 (mroseite, at 589 nm, greatest principal value).", "Measured: refractive index 1.85 (mroseite, at 589 nm, middle principal value)."], "ground_state": {"method": "r²SCAN", "program": "dft", "energy_above_hull_meV_per_atom": 0, "magnetic_order": "none"}, "notes_on_the_results": {"notes": ["Every transition is moved up by 0.98 eV, which makes the least direct gap 5.48 eV, as in HSE06. That is also its band gap.", "The transition across r²SCAN's least direct gap, at Γ, is weak: its Kane energy 2|p|²/m is 0.31 eV, as a mean over polarisations (0.94 along a, 0.00 along b and 0.00 along c). The first transition at that point whose mean Kane energy is 1 eV or more lies 0.41 eV higher.", "Some polarisation reaches 1 per μm at 5.48 eV, and at 5.67 eV all of them do, a spread of 0.19 eV. By axis, it is first reached at 5.48 eV along a, 5.67 eV along b and 5.56 eV along c.", "Up to 12 eV, the mean ε₂, smoothed, has peaks of 3.5 at 6.2 eV, 4.8 at 8.2 eV and 3.1 at 10.7 eV.", "The onsets share the error of HSE06's gap. In our tests on crystals other than halides to which it gave 4 to 6 eV, HSE06 missed 14 measured band gaps by 0.4 eV on average, nearly always too narrow, and 28 edges of absorption by as much, either way."]}, "run_times": {"this_property": ["HSE06 single point with band energies (64 atoms, 12 k-points, bands at 7 k-points): 62 s on 32 vCPUs (AMD EPYC).", "r²SCAN single point with independent-particle optics, 2 runs (64 atoms, 24 k-points): 45 s (1 k-point for the optics, 146 empty bands) and 16 min (220 empty bands) on 16 vCPUs (AMD EPYC).", "Together these used 5.0 vCPU-hours."]}}